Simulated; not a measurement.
{"formula": "Mg2FeO3", "space_group": "Cm", "property": "electric field gradients and quadrupole couplings", "method": {"name": "r²SCAN+U (U = 2.5 eV on Fe)", "program": "dft", "known_error": "In our tests on 74 crystals, none a known magnet or with a U, 83 quadrupole couplings lay typically 10% from the measured ones, but small ones can be far off, and in four salts with nearly degenerate d orbitals Fe's Mössbauer splittings were mostly 1.6 to 3 times too large."}, "notes": ["The gradients are for atoms at rest. Vzz is the tensor's principal value of largest size. A coupling is the size of eQVzz/h, for the isotope's tabulated quadrupole moment Q (Stone, IAEA, INDC(NDS)-0833, 2021). A site's number counts its element's sites in the structure's order.", "The gradients are those of the magnetic state, whose order, uneven filling of the orbitals or slight distortion can give a site a gradient or an asymmetry that the structure's symmetry forbids. Where it makes a site's atoms differ, the largest is given. An NQR line leaves out the hyperfine field of that order, which would split it.", "The remaining notes are on the crystal's structure and ground state.", "In our tests on oxides, the gap in r²SCAN with a U missed measured ones by 0.5 eV on average, and was about as often too wide as too narrow.", "r²SCAN+U can choose the wrong magnetic order, or give one to a crystal that really has none.", "With a U, an order of the d orbitals can distort a crystal far more than it really does."], "caution": "Some of these results are doubtful; see the notes after them.", "values": {"sites": {"Mg1": {"Vzz_1e21_V_per_m2": 0.43, "asymmetry": 0.89, "Vzz_axis": "at 78° to its shortest bond (to O)", "isotope": "25Mg", "quadrupole_coupling_size_MHz": 2.05, "highest_NQR_line_MHz": 0.553}, "Mg2": {"Vzz_1e21_V_per_m2": 0.75, "asymmetry": 0.15, "Vzz_axis": "towards a neighbouring O", "isotope": "25Mg", "quadrupole_coupling_size_MHz": 3.63, "highest_NQR_line_MHz": 1.08}, "Mg3": {"Vzz_1e21_V_per_m2": 0.62, "asymmetry": 0.25, "Vzz_axis": "towards a neighbouring O", "isotope": "25Mg", "quadrupole_coupling_size_MHz": 2.99, "highest_NQR_line_MHz": 0.885}, "Fe": {"Vzz_1e21_V_per_m2": 17.3, "asymmetry": 0.11}, "O1": {"Vzz_1e21_V_per_m2": -2.04, "asymmetry": 0.02, "isotope": "17O", "quadrupole_coupling_size_MHz": 1.27, "highest_NQR_line_MHz": 0.38}, "O2": {"Vzz_1e21_V_per_m2": -1.17, "asymmetry": 0.53, "isotope": "17O", "quadrupole_coupling_size_MHz": 0.727, "highest_NQR_line_MHz": 0.208}, "O3": {"Vzz_1e21_V_per_m2": -1.14, "asymmetry": 0.67, "isotope": "17O", "quadrupole_coupling_size_MHz": 0.704, "highest_NQR_line_MHz": 0.197}, "O4": {"Vzz_1e21_V_per_m2": -1.12, "asymmetry": 0.31, "isotope": "17O", "quadrupole_coupling_size_MHz": 0.693, "highest_NQR_line_MHz": 0.204}}}, "structure": {"cell": {"a": 5.225, "b": 8.972, "c": 5.249, "beta": 110.29}, "sites": [["Mg", "2a", 0, 0, 0], ["Mg", "2a", 0.4919, 0, 0.508], ["Mg", "4b", 0.4928, 0.3323, 0.4969], ["Fe", "4b", 0.4888, 0.1681, 0.0002], ["O", "2a", 0.2298, 0, 0.7391], ["O", "2a", 0.7399, 0, 0.2454], ["O", "4b", 0.2429, 0.1623, 0.2642], ["O", "4b", 0.252, 0.3345, 0.7441]], "relaxed_in": "r²SCAN+U (U = 2.5 eV on Fe)", "starting_structure": "a calculated one from the Alexandria database"}, "ground_state": {"method": "r²SCAN+U", "program": "dft", "energy_above_hull_meV_per_atom": 14, "magnetic_order": "antiferromagnetic"}, "notes_on_the_results": {"notes": ["Where the asymmetry is near 1, Vzz's sign and axis say little.", "The remaining notes are on the crystal's structure and ground state.", "The crystal's relaxation began in space group C2/m with 12 atoms in the primitive cell, and didn't keep that symmetry.", "The lowest calculated mixture of competing phases rests on the fitted energy of Fe, with which that metal's compounds are usually off by 0.1 eV for each of its atoms, and seldom by over 0.3. Alloys and other metal-rich compounds of Fe are left out in r²SCAN+U, and one of them might lower the mixture.", "The electrons with a U may settle in several states, and this is the lowest that a search found in this cell."]}, "run_times": {"this_property": ["r²SCAN+U single point with electric field gradients (24 atoms, 168 k-points, spin-polarised): 29 s on 16 vCPUs (AMD EPYC)."]}}